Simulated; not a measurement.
{"property": "XPS core-level shifts at a defect", "host": "monoclinic HfO₂", "formula": "HfO2", "space_group": "P2_1/c", "defect": "S on a site of O", "symbol": "S_O(+2)", "charge": 2, "series": ["Core-level shifts of S in monoclinic HfO₂", "Core-level shifts of the host's atoms around a guest on a site of O in monoclinic HfO₂"], "method": "Every value is calculated by DFT, and not measured, in the plane-wave PAW program VASP 6.6.1. The cell has 144 sites, on a lattice from r²SCAN in our DFT code, with one mean-value k-point, a cutoff of 410 eV and the PAW files Hf_sv_GW, O and S_GW. The start is the lowest state of this charge in an earlier search of many sites, shapes and spins, in r²SCAN and HSE06. Its relaxation is in the meta-GGA r²SCAN, as a closed shell. That state's bonds, charges and core levels are used to choose at most three atoms, within 5.5 Å of the defect. On that structure, r²SCAN, the screened hybrid HSE06 and the GGA PBEsol give each one's binding energy as the difference of two total energies (ΔSCF), without and with a whole core hole. Its electron leaves the cell, the valence electrons relax, and the atoms and the other core electrons are held. The hole has no spin, and there is no spin–orbit coupling. Such an energy holds a constant of the PAW file, so only its shift is given, from a reference in the same supercell. Our own code aligns each cell with the perfect one by its far atoms' core levels, and takes out the potential of a charged defect's images, as Kumagai and Oba's point charges (Phys. Rev. B 89, 195205) in the crystal's calculated static permittivity. Bader charges are from critic2, with the smooth valence density summed in the whole density's basins, so they can differ from all-electron ones. The warm-ups start from neutral atoms' density, which in a charged cell draws a harmless warning from VASP's mixer (BRMIX).", "definitions": "A positive shift is to a higher binding energy. It's that between two peaks of one sample, with one Fermi level, in the limit of few defects. A defect that moves the Fermi level also moves all the peaks together, which isn't counted. A charged defect's own potential is counted, with no screening by free carriers or by a nearby defect of the other sign. The initial-state part is from the Kohn–Sham core level in the ground state, and the screening part is the rest, which is negative where the electrons screen the hole better than at the reference. The final state is the one that an SCF with a closed shell reached, and there are no satellites, widths or intensities. Few atoms lie beside a dilute defect, so a shift doesn't show that its peak could be seen. A small v is a vacancy.", "lab_check": "This method missed its lab check, whose mark was a mean miss of 25%. On 36 shifts of a host's atom with one or two known bonds changed, r²SCAN's mean miss was 0.63 eV, or 56% of the measured shifts' mean size (59% in HSE06 and 52% in PBEsol). Of the 34 that were measured at 0.3 eV or more, it gave 33 the right sign and 1 almost no shift, but it gave the smaller shift of Si–H in silicon the wrong sign. All are lines of O, C, Si, Ge or As, so no metal's line was checked, and none was measured at a lone defect in a bulk crystal. They are of the same bond at a surface, at an interface or in a film, where its strain, screening and charge differ. Our shift was too large in 13 of the 14 where our defect was charged (mostly O–H), and too small in 15 of the 22 where it was neutral. On 6 shifts between two forms of a guest, mostly in heavily doped or implanted samples, r²SCAN's mean miss was 2.55 eV (89%), with every sign right. Most of that miss is from two shifts in SiO₂ between forms of opposite charge, which it made about 2.5 times too large.", "known_error": "In our tests in r²SCAN, a cell about twice as large moved 35 shifts at 16 charged defects by a mean 0.02 eV (1.5% of their mean size) and at most 0.08, and 12 shifts at 6 neutral ones by a mean 0.04 eV (6%) and at most 0.15, at a deep defect in silicon. A cutoff of 600 eV with harder PAW files for the light elements moved 20 shifts by a mean 0.01 eV (0.7%). Like atoms' core levels in the perfect cells differ by up to 0.04 eV, and mostly by under 0.01, so a shift of under 0.1 eV means little. Searching 61 defects again, with three times the random moves, found a lower state at 7 of their 183 stable charges (4%).", "notes": ["In our tests on a few gas molecules, the frozen core of this PAW file for S made S 2p shifts about 6% larger than all-electron ΔSCF's in PySCF.", "In our tests on a few gas molecules, this PAW file for Hf, with its frozen core, made Hf 4f shifts from the HfO₂ molecule's line about 0.3 eV (19%) larger than all-electron ΔSCF's in PySCF."], "lines": [{"line": "S 2p", "atom": "S1", "which": "the defect's own S", "neighbours_in_r²SCAN": "1 O at 1.72 Å and 5 Hf at 2.49 to 3.33 Å", "Bader_charge_in_r²SCAN_e": -0.12, "against": "the line of S_O(0) in the same crystal", "shift_eV": {"r²SCAN": 3.13, "HSE06": 3.28, "PBEsol": 2.95}, "agreement_between_methods": "The three methods agree on the sign. They span 0.33 eV, or 11% of their mean size.", "parts_in_r²SCAN_eV": {"initial_state": 3.07, "screening": 0.06}, "alignment_and_images_included_in_r²SCAN_eV": 0.38, "reference_sites_in_r²SCAN": [{"neighbours": "5 Hf at 2.37 to 3.18 Å and 8 O at 2.68 to 3.00 Å", "Bader_charge_e": -1.11}]}, {"line": "Hf 4f", "atom": "Hf4", "which": "the Hf whose bonds the defect changes most, or one of several such, which is on or near a site of its own, 2.3 Å from the nearest part of the defect", "neighbours_in_r²SCAN": "6 O at 2.02 to 2.27 Å and 1 S at 2.49 Å", "Bader_charge_in_r²SCAN_e": 2.55, "against": "the line of Hf in the perfect crystal", "shift_eV": {"r²SCAN": 0.4, "HSE06": 0.44, "PBEsol": 0.37}, "agreement_between_methods": "The three methods agree on the sign. They span 0.07 eV, or 17% of their mean size.", "parts_in_r²SCAN_eV": {"initial_state": 0.56, "screening": -0.16}, "alignment_and_images_included_in_r²SCAN_eV": 0.44, "reference_sites_in_r²SCAN": [{"neighbours": "7 O at 2.04 to 2.25 Å", "Bader_charge_e": 2.65}]}, {"line": "O 1s", "atom": "O2", "which": "the O whose bonds the defect changes most, or one of several such, which is on or near a site of its own, 1.7 Å from the nearest part of the defect", "neighbours_in_r²SCAN": "1 S at 1.72 Å and 3 Hf at 2.15 to 2.27 Å", "Bader_charge_in_r²SCAN_e": -1.18, "against": "the line of O on the same kind of site in the perfect crystal", "shift_eV": {"r²SCAN": 2.54, "HSE06": 2.63, "PBEsol": 2.4}, "shift_from_the_mean_line_of_all_its_sites_eV": {"r²SCAN": 2.3, "HSE06": 2.37, "PBEsol": 2.16}, "agreement_between_methods": "The three methods agree on the sign. They span 0.23 eV, or 9% of their mean size.", "parts_in_r²SCAN_eV": {"initial_state": 2.74, "screening": -0.2}, "alignment_and_images_included_in_r²SCAN_eV": 0.44, "reference_sites_in_r²SCAN": [{"share": 0.5, "neighbours": "4 Hf at 2.14 to 2.25 Å", "Bader_charge_e": -1.35, "shift_from_the_mean_eV": 0.24}, {"is_this_atom's": true, "share": 0.5, "neighbours": "3 Hf at 2.04 to 2.14 Å", "Bader_charge_e": -1.29, "shift_from_the_mean_eV": -0.24}]}], "structure_in_r²SCAN": {"shape": "One S lies between the sites, with 1 O at 1.72 Å and 3 Hf at 2.49 to 2.60 Å. A 3-fold site of O is empty, 1.33 Å from the S. The empty site of O is of kind 2 of 2, which has 3 Hf at 2.04 to 2.14 Å in the perfect crystal.", "largest_force_eV_per_Å": 0.02, "triplet_above_the_closed_shell_at_this_structure_and_k_point_eV": 2.83, "nearest_and_most_shifted_atoms": {"columns": "atom, x, y and z (Å from the defect's middle), Bader charge (e), and initial-state shift (eV; Hf 4f, O 1s and S 2p) from its own site in the perfect crystal, or for one of the defect's own atoms from its reference", "rows": ["S1 -0.097 -0.197 0.630 -0.12 +3.07", "O2 -0.223 0.992 1.860 -1.18 +2.74", "Hf3 -0.691 -0.514 -2.630 +2.62 +0.56", "Hf4 -1.233 1.945 0.067 +2.55 +0.56", "Hf5 2.093 -0.952 -0.326 +2.57 +0.45", "O6 -2.045 0.715 -1.535 -1.36 +0.69", "O7 1.074 -1.427 -2.128 -1.31 +0.59", "O8 0.774 -2.530 0.267 -1.27 +0.35", "Hf9 -1.590 -0.553 2.729 +2.63 +0.55", "O10 0.502 1.053 -3.154 -1.30 +0.42", "O11 0.644 2.729 0.297 -1.30 +0.56", "O12 0.181 -1.588 2.993 -1.28 +0.38", "O13 -2.681 0.643 1.101 -1.35 +0.37", "O14 2.553 0.600 1.054 -1.34 +0.47", "O15 -1.657 -1.948 -1.298 -1.35 +0.49", "O16 -2.237 -1.992 1.302 -1.34 +0.28", "O17 3.027 -1.938 1.279 -1.34 +0.57", "O18 -1.780 3.268 -1.359 -1.33 +0.61", "O19 -2.167 3.285 1.288 -1.33 +0.73", "O20 3.484 -2.055 -1.368 -1.33 +0.58", "O21 -1.300 -1.928 -3.957 -1.33 +0.58"]}, "references": {"S_O(0)": "One S lies 0.70 Å from a 3-fold site of O, with 4 Hf at 2.37 to 3.05 Å and 8 O at 2.68 to 3.00 Å. The site of O that holds S is of kind 2 of 2, which has 3 Hf at 2.04 to 2.14 Å in the perfect crystal."}, "primitive_cell_Å": ["5.1136 0.0000 -0.0068", "0.0000 5.1816 0.0000", "-0.8647 0.0000 5.2237"], "supercell_matrix": [[-1, 2, -1], [1, 2, 1], [2, -1, -1]], "nearest_image_Å": 12.4}, "run_times": ["r²SCAN relaxation in VASP, with core levels and a triplet's single point, 2 runs (144 atoms): 564 to 1,333 s each on 16 vCPUs (AMD EPYC).", "r²SCAN relaxation of the perfect cell in VASP, with core levels and Bader charges (144 atoms): 341 s on 16 vCPUs (AMD EPYC).", "r²SCAN single point in VASP, and its Bader charges in critic2, 3 runs (144 atoms): 274 to 348 s each on 16 vCPUs (AMD EPYC).", "r²SCAN single points without a core hole and with each, in VASP, from a semilocal warm-up, 4 runs (144 atoms): 305 to 891 s each on 16 vCPUs (AMD EPYC, Intel Xeon).", "HSE06 single point without a core hole, in VASP, from a semilocal warm-up, 3 runs (144 atoms): 1,096 to 1,648 s each on 16 vCPUs (AMD EPYC, Intel Xeon).", "HSE06 single point with a core hole, in VASP, from a semilocal warm-up, 7 runs (144 atoms): 1,254 to 1,769 s each on 16 vCPUs (AMD EPYC, Intel Xeon).", "PBEsol single points without a core hole and with each, in VASP, from a semilocal warm-up, 4 runs (144 atoms): 185 to 549 s each on 16 vCPUs (AMD EPYC).", "PBEsol single point without a core hole, in VASP, from a semilocal warm-up (144 atoms): 222 s on 16 vCPUs (AMD EPYC)."]}